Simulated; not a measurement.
{"formula": "C4H10N16O8", "space_group": "P-1", "property": "orbital make-up of the electronic states", "method": {"name": "r²SCAN+rVV10, with Löwdin's projections of the states", "program": "our DFT code", "known_error": "In our tests on 61 crystals, our DFT code and VASP agreed within 0.05 eV on a centre and 1 point on a share nine times in ten, but another choice of orbitals often changes a share by 10 to 60% of itself, and typically moves a centre by 0.1 eV, or by 0.3 for an early metal's d and 0.7 for a metal's p."}, "notes": ["Our DFT code projects the states on free atoms' orbitals, made orthogonal by Löwdin's method, and our own script averages over energy, so counts and shares are approximate.", "A shell's centre is the mean energy of the middle 80% of its filled states, over all its element's atoms, and its marks are the means around their 10% and 90% points. Its count includes its share of the bonds, so a formally empty shell has one too.", "Energies are from the valence-band top, and states are counted down to −12 eV. A shell may have gaps between its marks, so its centre is a mean and needn't be a level. Weight in a distant band can pull a mark far out, and the centre too.", "The shares of the highest filled and the lowest empty state are means over any states that are degenerate with them. Those within 0.3 eV can differ, since a flatter band nearby can outweigh that state.", "The rest of the states lies in shells that aren't named, such as most elements' outer s, or in no orbital, as between the atoms.", "The remaining notes are on the crystal's structure and ground state.", "In a crystal of molecules, the gap in r²SCAN+rVV10 was typically 35 to 45% narrower than by G₀W₀ in our tests."], "caution": "Some of these results are doubtful; see the notes after them.", "structure": {"cell": {"a": 6.423, "b": 7.584, "c": 8.376, "alpha": 97.59, "beta": 106.58, "gamma": 111.45}, "sites": [["C", "2i", 0.0277, 0.0429, 0.0892], ["C", "2i", 0.231, 0.1723, 0.3667], ["H", "2i", 0.0616, 0.7885, 0.5936], ["H", "2i", 0.3992, 0.9235, 0.1595], ["H", "2i", 0.4073, 0.3309, 0.618], ["H", "2i", 0.439, 0.7693, 0.4745], ["H", "2i", 0.4758, 0.8466, 0.8524], ["O", "2i", 0.1068, 0.748, 0.3839], ["O", "2i", 0.2388, 0.5021, 0.6972], ["O", "2i", 0.2769, 0.473, 0.1675], ["O", "2i", 0.4153, 0.669, 0.0202], ["N", "2i", 0.0123, 0.169, 0.3235], ["N", "2i", 0.0809, 0.3698, 0.8918], ["N", "2i", 0.0789, 0.3841, 0.7325], ["N", "2i", 0.1163, 0.9119, 0.8491], ["N", "2i", 0.2442, 0.0905, 0.2184], ["N", "2i", 0.2713, 0.5136, 0.0292], ["N", "2i", 0.4027, 0.2346, 0.5196], ["N", "2i", 0.4482, 0.0668, 0.2172]], "relaxed_in": "r²SCAN+rVV10", "starting_structure": "a measured one from the Crystallography Open Database"}, "values": {"filled_shells": {"C 2p": {"electrons_per_atom": 2.0, "centre_eV": -6.43, "lower_mark_eV": -10.6, "upper_mark_eV": -1.8}, "H 1s": {"electrons_per_atom": 0.5, "centre_eV": -7.94, "lower_mark_eV": -10.8, "upper_mark_eV": -4.8}, "O 2p": {"electrons_per_atom": 4.4, "centre_eV": -3.58, "lower_mark_eV": -8.7, "upper_mark_eV": -1.1}, "N 2p": {"electrons_per_atom": 3.0, "centre_eV": -5.55, "lower_mark_eV": -9.8, "upper_mark_eV": -1.0}}, "shares_within_0.3_eV_of_the_valence_band_top_percent": {"N 2p": 82, "C 2p": 14, "O 2p": 2, "the rest": 2}, "shares_within_0.3_eV_of_the_conduction_band_bottom_percent": {"O 2p": 56, "N 2p": 40, "H 1s": 1, "the rest": 3}, "shares_of_the_highest_filled_state_percent": {"N 2p": 84, "C 2p": 13, "O 2p": 2, "the rest": 1}, "shares_of_the_lowest_empty_state_percent": {"O 2p": 56, "N 2p": 40, "H 1s": 1, "the rest": 3}}, "ground_state": {"method": "r²SCAN+rVV10", "program": "our DFT code", "energy_above_hull_meV_per_atom": 557, "magnetic_order": "none"}, "notes_on_the_results": {"notes": ["What a shell has below the lowest energy that is counted, as in the 2s bands of N, O and F, is left out, so its count can be short. That limit may run through a band here, so the marks and centres of C 2p and H 1s may depend on it."]}, "run_times": {"this_property": ["Our DFT code, r²SCAN+rVV10 single point with density of states (38 atoms, 80 k-points, 560-point k-mesh for the density of states): 68 s on 16 vCPUs (AMD EPYC)."]}}